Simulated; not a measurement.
{"formula": "Y3Mg", "space_group": "P4/mmm", "property": "electric field gradients and quadrupole couplings", "method": {"name": "r²SCAN", "program": "dft", "known_error": "These runs use the DFT code's usual PAW data, as the ground state did."}, "notes": ["The gradients are for atoms at rest. Vzz is the tensor's principal value of largest size. A coupling is the size of eQVzz/h, for the isotope's tabulated quadrupole moment Q (Stone, IAEA, INDC(NDS)-0833, 2021). A site's number counts its element's sites in the structure's order.", "The remaining notes are on the crystal's structure and ground state.", "r²SCAN can give a metal moments that are too large, or that the real one lacks, and can choose the wrong order."], "caution": "Some of these results are doubtful; see the notes after them.", "structure": {"cell": {"a": 3.735, "c": 8.833}, "sites": [["Y", "1a", 0, 0, 0], ["Y", "2h", 0.5, 0.5, 0.2783], ["Mg", "1b", 0, 0, 0.5]], "relaxed_in": "r²SCAN", "starting_structure": "a calculated one from the Alexandria database"}, "values": {"sites": {"Y1": {"Vzz_1e21_V_per_m2": 1.79, "asymmetry": 0.38}, "Y2": {"Vzz_1e21_V_per_m2": -1.0, "asymmetry": 0.32}, "Mg": {"Vzz_1e21_V_per_m2": 0.21, "asymmetry": 0.89, "Vzz_axis": "along c", "isotope": "25Mg", "quadrupole_coupling_size_MHz": 1.03, "highest_NQR_line_MHz": 0.277}}}, "ground_state": {"method": "r²SCAN", "program": "dft", "energy_above_hull_meV_per_atom": 31, "magnetic_order": "ferromagnetic"}, "notes_on_the_results": {"notes": ["At Y1 and Y2, a coarser mesh of k-points may change the gradient by up to a quarter, or by 0.04 × 10²¹ V/m² where it is small.", "The gradients are those of the magnetic state, whose order, uneven filling of the orbitals or slight distortion can give a site a gradient or an asymmetry that the structure's symmetry forbids. Where it makes a site's atoms differ, the largest is given. Vzz runs from −1.00 to −0.59 at Y2. An NQR line leaves out the hyperfine field of that order, which would split it.", "Where the asymmetry is near 1, Vzz's sign and axis say little.", "The remaining notes are on the crystal's structure and ground state.", "In its magnetic order, a distortion shifts atoms by up to 0.03 Å, which is averaged out in the structure that is given."]}, "run_times": {"this_property": ["r²SCAN single point with electric field gradients (8 atoms, 1,620 k-points, spin-polarised): 2.8 min on 16 vCPUs (Intel Xeon).", "r²SCAN single point with electric field gradients on a coarser k-mesh as a check (8 atoms, 720 k-points, spin-polarised): 6.8 min on 4 vCPUs (Intel Xeon).", "Together these used 71 vCPU-minutes."]}}